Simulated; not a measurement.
{"material": "amorphous Al₆₁Ti₃₉ oxide", "family": "optical oxide films and glasses", "design": {"base": "Al", "second": "Ti", "second_percent": 39, "third": null, "third_percent": 0, "fourth": null, "fourth_percent": 0}, "nominal_atomic_percent": {"Al": 22.63, "O": 62.89, "Ti": 14.47}, "method": "The learned potential PET-MAD-S 1.6 cooled 6 melts of about 97 atoms (starting temperature 3000 to 3500 K) at 65 to 78 K/ps, with its pressure corrected to DFT's, to 45% of their starting temperature, and then to 300 K in a few ps. r²SCAN+rVV10 then relaxed each glass's atoms and volume at 0 K. Springs kept the hot anions from pairing. So fast a quench leaves more disorder than a real glass has, and the composition may really crystallise or unmix. VASP then calculated the cells in r²SCAN+rVV10 at one k-point, without spin. A learned potential proposes how the ions follow a strain or a field, and directions in which it slides are pinned. That can leave one cell's modulus a fifth too high. The moduli are Voigt's averages, an upper bound. Neighbours are counted within 1.32 times the cation's usual distance to its three nearest anions, and their means are over the cations. The mean bond length averages each kind of bond's median. The formation energy is from the elements' crystals and molecules, with no correction. The electrons' responses are plain r²SCAN's. The spectrum is of independent electrons on a finer mesh, with the empty bands raised by HSE06's shift. Tauc's line is fitted where α is 30,000 to 200,000 per cm, and no gap is given where it ends well below the cells' lowest transitions. The index is at 633 nm, from ε∞ in a finite field, with that spectrum's dispersion.", "check_against_measurements": {"summary": "Against measurements on dense films and bulk glasses of oxides and oxynitrides, this method's mean error, and its root-mean-square error in a change, were: density 1% low and 5% (45 cases); Young's modulus 18% low and 21% (29 cases); index 1% high and 3% (34 cases); dielectric constant κ 3% low and 37% (76 cases); Tauc gap 13% low and 23% (31 cases, and 1 with no value). Over amorphous materials of all sorts, they were 1% high and 2% for 50 bond lengths, and 1% high and 13% for 53 coordination numbers. No formation energy or thermal conductivity was compared.", "properties": {"density": {"bar": "met", "least_change_taken_as_resolved": "12%"}, "Young's modulus": {"bar": "missed, with an error in a change of 21% (23% among films), against a bar of 11% and 64% for predicting no change", "least_change_taken_as_resolved": "26%"}, "refractive index": {"bar": "missed, with an error in a change of 4.1% among films, against a bar of 3.5% and 19% for predicting no change", "least_change_taken_as_resolved": "7%"}, "dielectric constant κ": {"bar": "missed, with an error in a change of 37% (45% among films), against a bar of 15% and 90% for predicting no change", "least_change_taken_as_resolved": "57%"}, "Tauc gap": {"bar": "missed, with an error in a change of 23%, against a bar of 9% and 39% for predicting no change", "least_change_taken_as_resolved": "26%"}, "mean bond length": {"bar": "missed, with an error in a change of 2.7% among films, against a bar of 2% and 22% for predicting no change", "least_change_taken_as_resolved": "4%"}, "mean coordination number": {"bar": "missed, with an error in a change of 13% (15% among films), against a bar of 10% and 69% for predicting no change", "least_change_taken_as_resolved": "17%"}}}, "density_g_per_cm3": {"mean": 3.566, "standard_error": 0.036, "cells": 6}, "youngs_modulus_gpa": {"mean": 153.743, "standard_error": 7.741, "cells": 6}, "refractive_index": {"mean": 1.991, "standard_error": 0.011, "cells": 4}, "static_dielectric_constant": {"mean": 15.402, "standard_error": 0.688, "cells": 4}, "tauc_gap_ev": {"mean": 4.297, "standard_error": 0.054, "cells": 4}, "mean_coordination": {"mean": 5.065, "standard_error": 0.037, "cells": 6}, "mean_bond_length_angstrom": {"mean": 1.876, "standard_error": 0.001, "cells": 6}, "formation_energy_ev_per_atom": {"mean": -3.253, "standard_error": 0.005, "cells": 6}, "neighbours": {"Al": {"O": {"number": 4.735, "median_distance_angstrom": 1.822}}, "O": {"Al": {"number": 1.708, "median_distance_angstrom": 1.822}, "Ti": {"number": 1.281, "median_distance_angstrom": 1.949}}, "Ti": {"O": {"number": 5.583, "median_distance_angstrom": 1.949}}}, "spectrum": {"note": "Near and below the gap it includes the defect states that so fast a quench leaves.", "photon_energy_ev": [3.3, 3.8, 4.3, 4.8, 5.3, 5.8, 6.3, 6.8, 7.3], "epsilon_2": [0.0, 0.0, 0.058, 0.553, 1.978, 3.044, 3.543, 3.369, 3.282]}, "notes_on_the_results": {"remarks": ["HSE06's highest filled and lowest empty levels at Γ, which may be a defect's, lie 4.06, 4.26, 4.13, 4.12 eV apart in the cells. It puts the six levels on each side of the gap 1.27 eV further apart, on average, than r²SCAN does.", "Tauc's line is fitted to the cells' mean r²SCAN spectrum of independent electrons, raised by that much, where α is 30,000 to 200,000 cm⁻¹. α first reaches 10,000 cm⁻¹ at 4.45 eV and 100,000 cm⁻¹ at 5.00 eV.", "The cells' own indices are 1.958, 1.994, 2.000, 2.011, and those cells' mean density is 3.524 g/cm³."]}, "run_times": ["melt and quench on the learned potential PET-MAD-S 1.6, 3 runs (97 atoms): 4,388 to 8,118 s each on 4 vCPUs (AMD EPYC).", "r²SCAN+rVV10 relaxation in VASP, 6 runs (97 atoms): 551 to 2,260 s each on 16 vCPUs (AMD EPYC, Intel Xeon).", "r²SCAN response to a field in VASP, 4 runs (97 atoms): 695 to 1,225 s each on 16 vCPUs (AMD EPYC, Intel Xeon).", "r²SCAN+rVV10 force constants in VASP, 4 runs (97 atoms): 484 to 1,471 s each on 16 vCPUs (AMD EPYC, Intel Xeon).", "r²SCAN+rVV10 elastic constants in VASP, 6 runs (97 atoms): 573 to 1,607 s each on 16 vCPUs (AMD EPYC, Intel Xeon).", "HSE06 levels in VASP, 4 runs (97 atoms): 101 to 174 s each on 16 vCPUs (AMD EPYC, Intel Xeon).", "r²SCAN optical spectrum in VASP, 4 runs (97 atoms): 309 to 544 s each on 16 vCPUs (AMD EPYC, Intel Xeon).", "melt and quench on the learned potential PET-MAD-S 1.6 (with VASP's single points, to correct its pressure), 3 runs (97 atoms): 3,402 to 4,577 s each on 4 vCPUs (AMD EPYC, Intel Xeon)."]}